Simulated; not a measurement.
{"property": "capture of carriers at a defect's level", "host": "α-Al₂O₃", "formula": "Al2O3", "space_group": "R-3c", "defect": "C on a site of Al next to Mg on a site of Al", "symbol": "C_Al–Mg_Al", "level": "(+1/0)", "series": ["Capture at the levels of C_Al–Mg_Al in α-Al₂O₃", "Capture at the (+1/0) level of C_Al in α-Al₂O₃, alone and with a neighbouring defect", "Capture at the (+1/0) level of Mg_Al in α-Al₂O₃, alone and with a neighbouring defect"], "method": "Every value is calculated by DFT, and not measured, in our plane-wave PAW DFT code. Each is under its method's name: the screened hybrid HSE06; DD-r²SCAN, which is r²SCAN with a share of 1/ε∞ = 0.322 of unscreened exact exchange; the middle-range hybrid HISS; or plain r²SCAN, whose gap is too narrow. The cell has 190 sites, on r²SCAN's lattice, with one mean-value k-point and smooth cutoffs centred on 510 eV (HSE06 and HISS) and 540 eV (DD-r²SCAN and r²SCAN). Each charge's start came from a search of many sites, shapes and spins in r²SCAN and HSE06, on an earlier build. HSE06 relaxed those starts. To find two states that a downhill path joins, one charge's structure is then given the other charge and relaxed. Each method relaxed both states at those spins, and followed each along the line through the minima, with closed shells kept unpolarised. Lower electronic states were searched for at both minima's structures, and not at the other points. The points take a looser SCF tolerance than the default, which moved a test's energy by under 0.2 meV. Where the carrier leaves its orbital on the defect, the difference of the two curves is extended as a straight line. Levels have Kumagai and Oba's correction (Phys. Rev. B 89, 195205), and count from that method's own band edges. The ions beyond the cell are added, as a second vibration that a point charge displaces, to the relaxation energies, Huang–Rhys factors, light, barriers and cross-sections. Cross-sections follow Alkauskas, Yan and Van de Walle (Phys. Rev. B 90, 075202), on each method's anharmonic curves. All take HSE06's electron–phonon coupling with the bands within 26 meV of the edge, uncorrected for the cell's charge, and a point charge's Sommerfeld factor at HSE06's harmonic mean mass. That analysis is by our own code. There is no spin–orbit coupling, dispersion term, vibrational entropy or narrowing of the gap by vibrations.", "lab_check": {"result": "This kind missed most of the marks that were set before it was compared with measurements. Only its levels passed. The figures are HSE06's, mostly for Si, Ge and GaN, and no gate oxide or silicon nitride was checked.", "levels": "Passed in HSE06 and DD-r²SCAN, and missed in the other two. 55 of 57 were found, and missed by 0.13 eV on average (10% of the gap), and by up to 0.67. DD-r²SCAN's missed by 0.13, HISS's by 0.18 and r²SCAN's by 0.28. Differences within a host missed by 0.14 eV, which is 90% of their mean size, though those over 0.2 eV had the right sign in 93% of pairs. The only three in oxides (Ga₂O₃ and ZnO) were all about 0.4 eV too shallow (34 to 71% of their depth). HSE06's gaps of GaN and AlN are 8% too narrow, and the other hybrids' 5 to 16% too wide. Oxides' gaps may be further off.", "relaxation_energies": "Missed. 20 were too large by 0.17 eV on average (53% of the measured mean), as an offset and not a factor, and the other hybrids' were larger still. In GaN about 0.07 eV of that comes from how the measured ones are defined. Changes within a host were good to 28%, and those over 0.1 eV had the right sign in 96% of pairs. Ten phonon energies were 37% too low, largely as they leave out the ions beyond the cell.", "light": "Missed. All 16 energies were too low, by 0.45 eV on average (17%; DD-r²SCAN's missed by 12% and HISS's by 11%) and by up to 1.3 in ZnO, though changes over 0.2 eV within a host all had the right sign. Ten widths in GaN were within 11% on average, but their order was unreliable.", "cross_sections": "Missed badly. 30 of 44 got a value. The 16 that release under three times their relaxation energy were off by a median factor of 10, and by up to 10⁵. The other 14 were off by a median factor of about 6,000, and by up to 10¹⁰ or more, nearly all too low, as were all 7 at attractive centres.", "barriers": "Missed. The cross-sections' own had a value for only 11, which missed by 0.02 eV on average, or as much as their size. Of the 16 classical barriers on the curves, 8 were under 0.1 eV, and the rest were 0.12 to 2.3 eV. So a high barrier or a small cross-section here doesn't show that the real capture is slow."}, "known_error": "A random sample, of 69 levels of 25 defects, was repeated in HSE06 in a cell about twice as large, at one k-point. In gaps over 2 eV the levels moved by 0.3% of the gap on average, the relaxation energies by 1.5% of their mean and the barriers by 5% of theirs. In narrower gaps those were 1.3%, 7% and 27%, the last mostly in a few cases. Cross-sections typically moved under twofold, but at worst by over 10⁵ (in Ge). By the later, fuller set of those repeats, about one in nine distances between the minima, and one in seven Huang–Rhys factors, moved by 10% or more. Searching 26 crossings in all coordinates changed their barriers by about 20% of their mean, and lowered 5 by over 0.1 eV. In a small cell, VASP's HSE06 repeated 172 sums of the two relaxation energies to 0.3% of their mean in the wider gaps, and to 0.5% in the narrower. In one more it ended in another electronic state, and was 55% higher. A barrier that rests on an extended curve is rough. Searching 61 defects again, with three times the random moves, found a lower state at 7 of their 183 stable charges (4%).", "definitions": "Q is the mass-weighted distance along the straight line from the higher charge's minimum (x = 0) to the lower's (x = 1). A charge's relaxation energy is its energy at the other's structure above its own minimum. Its phonon energy is from the cell's curvature along Q about that minimum, and its Huang–Rhys factor counts the phonons in its relaxation. A barrier on the curves is the least classical energy at which the two states meet, with the carrier at its band's edge. Tunnelling or a crossing off the line can make a real activation energy far lower, and a repulsive centre's field adds to it. Marcus's is (released − λ)²/4λ, for the mean relaxation energy λ, where the two are within twofold. A capture is inverted if it releases more than the final charge's relaxation energy. Light's energies are vertical ones, between the level and that band's edge. They're given where they lie in the gap and both charges keep the carrier on the defect, and don't show that it glows. A width is at half height, for a Gaussian. It takes one vibration along the line for all those in the cell, and so is narrower than they would give wherever soft and stiff ones both take part. A cross-section is for direct capture by many phonons alone, into one final structure, and is the coefficient over √(3kT/m), with the density-of-states mass. It leaves out capture through excited or hydrogen-like states, other vibrations, Auger capture and light, so a real one can be far larger. The carrier is taken to be in its band, though many oxides trap holes by themselves. A host's atom between the sites, with an empty site beside it, has sometimes just swung aside by about 1 Å, with its bonds whole. A small v is a vacancy.", "notes_with_values_in_HSE06_unless_they_name_another_method": ["Some of these results are doubtful; see the notes after them."], "band_gap_eV": {"HSE06": 8.11, "DD-r²SCAN": 10.15, "HISS": 9.45, "r²SCAN": 7.15}, "level_above_valence_band_eV": {"HSE06": 0.97, "DD-r²SCAN": 2.06, "HISS": 1.5, "r²SCAN": 0.34}, "distance_between_the_minima_u½Å": {"HSE06": 1.62, "DD-r²SCAN": 1.73, "HISS": 1.72, "r²SCAN": 1.35}, "longest_move_of_an_atom_Å": {"HSE06": 0.17, "DD-r²SCAN": 0.19, "HISS": 0.19, "r²SCAN": 0.12}, "part_of_each_relaxation_energy_from_ions_beyond_the_cell_eV": 0.39, "states": [{"charge": 1, "net_spin_μB": 1, "structure_in_HSE06": "One C lies 0.81 Å from a 6-fold site of Al, with 3 O at 1.27 to 1.30 Å. One Mg lies on a 6-fold site of Al, with 6 O at 1.93 to 2.09 Å. Those two atoms are 2.95 Å apart.", "relaxation_is_a_rough_one_from_an_extended_curve_in": "HSE06, HISS and r²SCAN", "relaxation_energy_eV": {"HSE06": 1.26, "DD-r²SCAN": 1.59, "HISS": 1.61, "r²SCAN": 0.84}, "phonon_energy_meV": {"HSE06": 56, "DD-r²SCAN": 58, "HISS": 59, "r²SCAN": 46}, "Huang_Rhys_factor": {"HSE06": 19.0, "DD-r²SCAN": 24.0, "HISS": 24.0, "r²SCAN": 13.0}}, {"charge": 0, "net_spin_μB": 0, "structure_in_HSE06": "One C lies 0.85 Å from a 6-fold site of Al, with 3 O at 1.27 to 1.31 Å. One Mg lies on a 6-fold site of Al, with 6 O at 1.93 to 2.10 Å. Those two atoms are 2.93 Å apart.", "relaxation_energy_eV": {"HSE06": 1.54, "DD-r²SCAN": 1.72, "HISS": 1.72, "r²SCAN": 1.21}, "phonon_energy_meV": {"HSE06": 62, "DD-r²SCAN": 64, "HISS": 64, "r²SCAN": 62}, "Huang_Rhys_factor": {"HSE06": 22.0, "DD-r²SCAN": 24.0, "HISS": 24.0, "r²SCAN": 17.0}}], "electron_capture": {"reaction": "C_Al–Mg_Al(+1) + e⁻ → C_Al–Mg_Al(0)", "centre": "attractive", "energy_released_eV": {"HSE06": 7.14, "DD-r²SCAN": 8.09, "HISS": 7.94, "r²SCAN": 6.82}, "barrier_on_the_curves_eV": {"HSE06": "over 2.5", "DD-r²SCAN": "over 2.5", "HISS": "over 2.5", "r²SCAN": "over 2.5"}, "Marcus's_barrier_eV": {"HSE06": "over 2.5", "DD-r²SCAN": "over 2.5", "HISS": "over 2.5", "r²SCAN": "over 2.5"}, "emitted_light_eV": {"HSE06": 5.6, "DD-r²SCAN": 6.37, "HISS": 6.22, "r²SCAN": 5.6}, "its_width_at_0_K_eV": {"HSE06": 0.8, "DD-r²SCAN": 0.82, "HISS": 0.82, "r²SCAN": 0.77}, "absorbed_light_that_frees_the_carrier_eV": {"DD-r²SCAN": 9.68}, "doubts_on_the_cross_section": "In HSE06 the capture releases over three times its relaxation energy, where one vibration gives far too little, and other routes usually take over. The coupling along the line is very weak, as it is where symmetry forbids it, so other vibrations, or a band just past the edge, may carry the capture. An attractive centre often captures much faster through its hydrogen-like states.", "direct_multiphonon_cross_section_at_300_K_cm²": {"HSE06": "under 1e-24", "DD-r²SCAN": "under 1e-24", "HISS": "under 1e-24", "r²SCAN": "under 1e-24"}, "in_HSE06": {"coupling_eV_per_u½Å": 0.0003, "coupling_taken_at": "C_Al–Mg_Al(+1)", "Sommerfeld_factor_at_300_K": 10.0}}, "hole_capture": {"reaction": "C_Al–Mg_Al(0) + h⁺ → C_Al–Mg_Al(+1)", "centre": "neutral", "energy_released_eV": {"HSE06": 0.97, "DD-r²SCAN": 2.06, "HISS": 1.5, "r²SCAN": 0.34}, "barrier_rests_on_an_extended_curve_in": "HSE06, DD-r²SCAN, HISS and r²SCAN", "barrier_on_the_curves_eV": {"HSE06": 0.02, "DD-r²SCAN": 0.04, "HISS": 0.0, "r²SCAN": 0.08}, "Marcus's_barrier_eV": {"HSE06": 0.03, "DD-r²SCAN": 0.02, "HISS": 0.0, "r²SCAN": 0.12}, "emitted_light_eV": {"DD-r²SCAN": 0.47}, "absorbed_light_that_frees_the_carrier_eV": {"HSE06": 2.51, "DD-r²SCAN": 3.78, "HISS": 3.22, "r²SCAN": 1.55}, "direct_multiphonon_cross_section_at_300_K_cm²": {"HSE06": 3.3e-15, "DD-r²SCAN": 2.6e-15, "HISS": 5e-15, "r²SCAN": 4.3e-16}, "its_range_among_the_hybrids_in_decades": 0.3, "in_HSE06": {"coupling_eV_per_u½Å": 0.029, "coupling_taken_at": "C_Al–Mg_Al(+1)", "Sommerfeld_factor_at_300_K": 1.0, "coefficient_at_300_K_cm³_per_s": 2.6e-08, "cross_section_cm²": {"150 K": 4.7e-15, "450 K": 2.5e-15}, "its_activation_energy_near_300_K_eV": -0.02}}, "agreement_between_methods": {"the_level_lies": {"in the gap's lower half": "HSE06, DD-r²SCAN, HISS and r²SCAN"}, "the_lower_barrier_on_the_curves_is": {"the hole's": "HSE06, DD-r²SCAN, HISS and r²SCAN"}, "the_electron's_capture_is": {"inverted": "HSE06, DD-r²SCAN, HISS and r²SCAN"}, "the_hole's_capture_is": {"not inverted": "HSE06, HISS and r²SCAN", "inverted": "DD-r²SCAN"}, "range_of_λ_among_the_hybrids_as_percent_of_its_mean": 17}, "atoms_in_HSE06": {"orbital_that_takes_the_carrier": "By Löwdin's projections at x = 0.5 and one k-point, which can make like atoms differ, it has 66% on O11 (mostly p) and 14% on O14 (mostly p), and 18% on the half of the atoms that is furthest from the defect.", "bonds_and_near_distances_that_change_most_Å_from_+1_to_0": ["O11–Al3 2.021 → 1.866", "O12–Al2 1.912 → 2.056", "O11–Al2 1.898 → 1.766", "O1–Al1 2.423 → 2.318", "Al3–O13 1.863 → 1.960", "Al4–O16 1.871 → 1.961"], "columns": "atom | place at x = 0, in Å from the defect's middle | move to x = 1, in Å | moments at x = 0 and 1, in μB | Bader charges likewise", "nearest_atoms": ["C1 | 1.23 -0.70 -0.41 | 0.01 0.02 0.03 | 0.00 0.00 | 2.40 2.40", "Mg1 | -1.23 0.70 0.41 | 0.00 0.00 -0.01 | 0.00 0.00 | 1.75 1.75", "O1 | 0.61 0.40 -0.48 | 0.03 0.03 0.08 | 0.01 0.00 | -1.39 -1.40", "O2 | 0.56 -1.81 -0.37 | 0.01 0.02 0.03 | 0.00 0.00 | -1.41 -1.41", "O3 | 2.53 -0.71 -0.34 | 0.02 0.01 0.01 | 0.00 0.00 | -1.43 -1.43", "O4 | -2.19 2.15 -0.42 | 0.00 0.00 0.00 | 0.00 0.00 | -1.72 -1.72", "O5 | -1.92 -0.90 -0.44 | -0.01 0.01 0.01 | 0.01 0.00 | -1.71 -1.72", "O6 | -2.70 0.72 1.84 | 0.00 0.00 0.00 | 0.00 0.00 | -1.72 -1.72", "O7 | -0.41 1.99 1.81 | 0.00 0.00 0.00 | 0.00 0.00 | -1.72 -1.72", "O8 | -0.45 -0.61 1.84 | -0.01 0.00 0.01 | 0.00 0.00 | -1.72 -1.72", "O9 | 1.95 -1.97 -2.68 | 0.02 -0.02 0.01 | 0.01 0.00 | -1.70 -1.70", "O10 | 1.92 0.68 -2.70 | 0.02 0.02 0.03 | 0.01 0.00 | -1.69 -1.70", "O11 | -0.45 -0.72 -2.73 | 0.07 0.04 0.06 | 0.72 0.00 | -1.06 -1.71", "Al1 | 1.21 2.18 1.05 | 0.00 -0.02 -0.01 | 0.00 0.00 | 2.58 2.58", "Al2 | -1.33 -2.08 -1.74 | 0.08 0.12 -0.09 | 0.01 0.00 | 2.58 2.58", "Al3 | 1.25 -0.65 -3.81 | -0.08 0.00 0.10 | 0.01 0.00 | 2.59 2.59", "Al4 | -1.26 0.80 -3.45 | 0.05 -0.10 0.03 | 0.01 0.00 | 2.59 2.59", "O12 | -1.86 -3.30 -0.36 | 0.00 0.02 0.00 | 0.00 0.00 | -1.72 -1.72", "O13 | 2.85 -0.54 -4.76 | -0.02 0.00 0.02 | 0.00 0.00 | -1.72 -1.72", "O14 | -1.94 -0.56 -4.68 | -0.05 0.02 -0.08 | 0.13 0.00 | -1.63 -1.73", "O15 | 2.65 -3.44 -4.76 | 0.00 -0.01 0.00 | 0.00 0.00 | -1.72 -1.73", "O16 | -1.94 2.00 -4.72 | -0.01 -0.01 0.01 | 0.00 0.00 | -1.73 -1.73"]}, "curves_in_HSE06": {"columns": "x | Q in u½Å | the cell's energy in eV above its own minimum, of C_Al–Mg_Al(+1) | of C_Al–Mg_Al(0). Brackets mark a point that the curve leaves out, as one charge's electrons are changing their state there or before it, and a dash one that wasn't obtained.", "points": ["-1.59 | -2.57 | 2.608 | 7.306", "-1.18 | -1.90 | 1.405 | 5.193", "-0.78 | -1.25 | 0.605 | 3.498", "-0.38 | -0.62 | 0.146 | 2.154", "0.00 | 0.00 | 0.000 | 1.143", "0.25 | 0.40 | 0.060 | 0.651", "0.50 | 0.81 | 0.234 | 0.293", "0.75 | 1.21 | 0.499 | 0.074", "1.00 | 1.62 | (0.754) | 0.000", "1.34 | 2.17 | (1.028) | 0.147", "1.69 | 2.73 | – | 0.610", "2.04 | 3.30 | – | 1.412", "2.40 | 3.87 | – | 2.614"]}, "host_crystal": {"primitive_cell_Å": ["-4.7596 0.0000 0.0000", "2.3798 -4.1219 0.0000", "-2.3798 1.3740 4.3321"], "supercell_matrix": [[-2, -3, -1], [0, 2, -1], [3, 0, -1]], "nearest_image_Å": 12.7, "means_over_directions_in_r²SCAN": {"optical_permittivity": 3.1, "static_permittivity": 10.1, "mean_longitudinal_optical_phonon_meV": 108}, "masses_of_one_band_and_valley_in_HSE06": {"electron": {"density_of_states": 0.38, "harmonic_mean": 0.38}, "hole": {"density_of_states": 2.1, "harmonic_mean": 0.9}}}, "notes_on_the_results": {"notes_with_values_in_HSE06_unless_they_name_another_method": ["This C_Al–Mg_Al(+1) lies 0.02 eV above the lowest that was found at that charge. The level between the two charges' lowest states is at 0.99 eV from the valence band's edge.", "When the lowest C_Al–Mg_Al(+1) was given an electron, it relaxed to a state 0.48 eV above the lowest C_Al–Mg_Al(0)."]}, "run_times": ["HSE06 relaxation and search for lower electronic states in our DFT code, 4 runs (190 atoms): 21 to 35 s each on one H100.", "HSE06 in our DFT code: both charges' relaxations, the points of both curves, and the searches for lower electronic states (190 atoms): 173 s on one H100.", "HSE06 relaxation of the perfect supercell, and band edges in the primitive cell, in our DFT code (190 atoms): 22 s on one H200.", "HSE06 electron–phonon couplings with the band edges in our DFT code (190 atoms): 76 s on one H100.", "DD-r²SCAN in our DFT code: both charges' relaxations, the points of both curves, and the searches for lower electronic states (190 atoms): 216 s on one H100.", "DD-r²SCAN relaxation of the perfect supercell, and band edges in the primitive cell, in our DFT code (190 atoms): 14 s on one H200.", "HISS in our DFT code: both charges' relaxations, the points of both curves, and the searches for lower electronic states (190 atoms): 298 s on one H100.", "HISS relaxation of the perfect supercell, and band edges in the primitive cell, in our DFT code (190 atoms): 28 s on one H200.", "r²SCAN in our DFT code: both charges' relaxations, the points of both curves, and the searches for lower electronic states (190 atoms): 778 s on 32 vCPUs (AMD EPYC 9755).", "r²SCAN relaxation of the perfect supercell, and band edges in the primitive cell, in our DFT code (190 atoms): 12 s on 32 vCPUs (AMD EPYC)."]}